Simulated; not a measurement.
{"formula": "MgSnAsP", "space_group": "I2_12_12_1", "property": "shifts of the vibrations at Γ with pressure", "method": {"name": "harmonic modes at Γ, from force constants by displacements in r²SCAN+rVV10, in cells with 2% less and more volume, with the shape and atoms relaxed", "program": "The DFT code, with our own scripts for the modes and their slopes", "known_error": "In our tests on 14 insulators without moments, half of 62 measured slopes, all under 10 cm⁻¹ per GPa, were met within 0.4, and nine in ten within 1.1."}, "notes": ["A Grüneisen parameter is −d ln ν/d ln V, and a slope is that times the frequency over the bulk modulus, both at zero pressure and 0 K.", "In our tests, two codes' Grüneisen parameters differed by up to 0.15 for lines above 170 cm⁻¹, and mostly by up to 0.4 for those from 90 to 150, and none under 90 was compared. For a line near 90 cm⁻¹ that pressure softens fast, they were −5.9 and −4.4.", "Polar modes are taken at their transverse frequencies.", "The values leave out spin–orbit coupling.", "The remaining notes are on the crystal's structure and ground state.", "The gap in r²SCAN+rVV10 is typically 20 to 30% too narrow, by our tests."], "structure": {"cell": {"a": 5.934, "b": 6.011, "c": 11.674}, "sites": [["Mg", "4c", 0, 0.25, 0.1169], ["Sn", "4c", 0, 0.25, 0.6235], ["As", "4a", 0.7562, 0, 0.25], ["P", "4b", 0.25, 0.9916, 0]], "relaxed_in": "r²SCAN+rVV10", "starting_structure": "a calculated one from the Open Quantum Materials Database"}, "values": {"highest_mode_slope_cm-1_per_GPa": 9.8, "highest_mode_gruneisen_parameter": 1.69, "least_gruneisen_parameter_of_modes_from_50_cm-1": -1.8, "modes": [{"frequency_cm-1": 77, "symmetry": "B2", "allowed_in": "Raman and infrared", "gruneisen_parameter": -1.8, "slope_cm-1_per_GPa": -2.3, "kinetic_energy_and_motion": "Sn 54%, As 21%"}, {"frequency_cm-1": 77, "symmetry": "B3", "allowed_in": "Raman and infrared", "gruneisen_parameter": -1.8, "slope_cm-1_per_GPa": -2.4, "kinetic_energy_and_motion": "Sn 53%, As 19%, P 16%"}, {"frequency_cm-1": 99, "symmetry": "B1", "allowed_in": "Raman and infrared", "gruneisen_parameter": -0.6, "slope_cm-1_per_GPa": -1.0, "kinetic_energy_and_motion": "As 42%, Sn 26%, Mg 24%"}, {"frequency_cm-1": 100, "symmetry": "B2", "allowed_in": "Raman and infrared", "gruneisen_parameter": -0.5, "slope_cm-1_per_GPa": -0.8, "kinetic_energy_and_motion": "As 62%, Sn 23%"}, {"frequency_cm-1": 103, "symmetry": "A", "allowed_in": "Raman", "gruneisen_parameter": -0.4, "slope_cm-1_per_GPa": -0.7, "kinetic_energy_and_motion": "Sn 52%, As 28%"}, {"frequency_cm-1": 123, "symmetry": "B3", "allowed_in": "Raman and infrared", "gruneisen_parameter": -0.7, "slope_cm-1_per_GPa": -1.4, "kinetic_energy_and_motion": "P 41%, Mg 32%, Sn 27%"}, {"frequency_cm-1": 202, "symmetry": "A", "allowed_in": "Raman", "gruneisen_parameter": 1.14, "slope_cm-1_per_GPa": 3.9, "kinetic_energy_and_motion": "As 63%, Sn 33%"}, {"frequency_cm-1": 209, "symmetry": "B1", "allowed_in": "Raman and infrared", "gruneisen_parameter": 1.21, "slope_cm-1_per_GPa": 4.3, "kinetic_energy_and_motion": "As 69%"}, {"frequency_cm-1": 210, "symmetry": "B3", "allowed_in": "Raman and infrared", "gruneisen_parameter": 1.04, "slope_cm-1_per_GPa": 3.7, "kinetic_energy_and_motion": "Sn 55%, As 28%, Mg 17%"}, {"frequency_cm-1": 224, "symmetry": "B1", "allowed_in": "Raman and infrared", "gruneisen_parameter": 1.14, "slope_cm-1_per_GPa": 4.3, "kinetic_energy_and_motion": "As 53%, P 31%"}, {"frequency_cm-1": 229, "symmetry": "B2", "allowed_in": "Raman and infrared", "gruneisen_parameter": 1.24, "slope_cm-1_per_GPa": 4.8, "kinetic_energy_and_motion": "As 42%, Sn 38%, Mg 16%"}, {"frequency_cm-1": 233, "symmetry": "B2", "allowed_in": "Raman and infrared", "gruneisen_parameter": 1.21, "slope_cm-1_per_GPa": 4.8, "kinetic_energy_and_motion": "Mg 36%, Sn 32%, As 21%"}, {"frequency_cm-1": 259, "symmetry": "A", "allowed_in": "Raman", "gruneisen_parameter": 1.06, "slope_cm-1_per_GPa": 4.7, "kinetic_energy_and_motion": "Mg 51%, P 29%"}, {"frequency_cm-1": 276, "symmetry": "B3", "allowed_in": "Raman and infrared", "gruneisen_parameter": 1.47, "slope_cm-1_per_GPa": 6.9, "kinetic_energy_and_motion": "Mg 75%, As 23%"}, {"frequency_cm-1": 289, "symmetry": "B2", "allowed_in": "Raman and infrared", "gruneisen_parameter": 1.66, "slope_cm-1_per_GPa": 8.1, "kinetic_energy_and_motion": "Mg 74%, As 24%"}, {"frequency_cm-1": 321, "symmetry": "B3", "allowed_in": "Raman and infrared", "gruneisen_parameter": 1.34, "slope_cm-1_per_GPa": 7.2, "kinetic_energy_and_motion": "P 82%; stretches Sn–P"}, {"frequency_cm-1": 321, "symmetry": "B1", "allowed_in": "Raman and infrared", "gruneisen_parameter": 1.16, "slope_cm-1_per_GPa": 6.3, "kinetic_energy_and_motion": "P 75%, Mg 16%; stretches Sn–P"}, {"frequency_cm-1": 331, "symmetry": "B1", "allowed_in": "Raman and infrared", "gruneisen_parameter": 1.56, "slope_cm-1_per_GPa": 8.7, "kinetic_energy_and_motion": "P 60%, Mg 33%; stretches Mg–P"}, {"frequency_cm-1": 340, "symmetry": "B3", "allowed_in": "Raman and infrared", "gruneisen_parameter": 1.84, "slope_cm-1_per_GPa": 10.5, "kinetic_energy_and_motion": "Mg 51%, P 48%; stretches Mg–P"}, {"frequency_cm-1": 344, "symmetry": "A", "allowed_in": "Raman", "gruneisen_parameter": 1.53, "slope_cm-1_per_GPa": 8.8, "kinetic_energy_and_motion": "P 63%, Mg 33%; stretches Mg–P"}, {"frequency_cm-1": 344, "symmetry": "B2", "allowed_in": "Raman and infrared", "gruneisen_parameter": 1.69, "slope_cm-1_per_GPa": 9.8, "kinetic_energy_and_motion": "P 57%, Mg 37%; stretches Mg–P"}], "bulk_modulus_GPa": 59, "percent_change_of_axes_for_1_percent_of_volume": {"a": 0.36, "b": 0.31, "c": 0.34}}, "ground_state": {"method": "r²SCAN+rVV10", "program": "dft", "energy_above_hull_meV_per_atom": 3, "magnetic_order": "none"}, "notes_on_the_results": {"notes": ["A separate calculation of its harmonic spectrum, by frozen waves, found no imaginary mode at its own wavevectors."]}, "run_times": {"this_property": ["r²SCAN+rVV10 relaxation in a fixed cell, 6 runs (8 atoms, 200 k-points): from 9 s (1 step) to 21 s (5 steps) on 16 vCPUs (AMD EPYC), summing to 85 s.", "r²SCAN+rVV10 finite-difference Γ-point phonons with their ground state, 3 runs (8 atoms, 135 k-points): 56 to 77 s each on 16 vCPUs (AMD EPYC), summing to 3.4 min.", "Together these used 77 vCPU-minutes."]}}